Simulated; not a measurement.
{"formula": "In3AlAs4", "space_group": "P-43m", "property": "Bader charges", "method": {"name": "r²SCAN+rVV10, with Bader's analysis of the density", "program": "our DFT code", "known_error": "In our tests on over 100 crystals, our DFT code's and VASP's mean charges of an element differed by 0.01 e in the median, and by about 0.3 e at most, in perchlorates, where our DFT code's match a calculation with all the electrons."}, "notes": ["A Bader charge is not an oxidation state: in a salt it's usually smaller, and in an alloy it also counts how the atoms share the space.", "Our own script averages the atoms' charges, and gives any maximum of the density on a bond between two like atoms of a non-metal or metalloid to those atoms."], "caution": "The crystal's structure or ground state is in some doubt; see the notes after the results.", "structure": {"cell": {"a": 5.972}, "sites": [["In", "3c", 0, 0.5, 0.5], ["Al", "1a", 0, 0, 0], ["As", "4e", 0.2391, 0.2391, 0.2391]], "relaxed_in": "r²SCAN+rVV10", "starting_structure": "an ordered model of a disordered alloy, made by putting other elements into a structure from the Materials Project or the Crystallography Open Database and relaxing it with the learned potential PET-OMat"}, "values": {"mean_charges_e": {"In": 0.84, "Al": 2.05, "As": -1.14}, "mean_basin_volumes_Å3": {"In": 23.0, "Al": 7.8, "As": 34.0}}, "ground_state": {"method": "r²SCAN+rVV10", "program": "our DFT code", "energy_above_hull_meV_per_atom": 8, "magnetic_order": "none"}, "notes_on_the_results": {"notes": ["The remaining notes are on the crystal's structure and ground state.", "At its size, the gap in r²SCAN+rVV10 is typically 20 to 40% too narrow, by our tests, and can be under half the real one."]}, "run_times": {"this_property": ["Our DFT code, r²SCAN+rVV10 single point with Bader charges (8 atoms, 256 k-points): 16 s on 4 vCPUs (AMD EPYC)."]}}